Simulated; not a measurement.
{"formula": "C9H9Br2CuN2", "space_group": "C2/m", "property": "band gap under pressure", "method": {"name": "r²SCAN+rVV10, from cells of slightly less and more volume with the shape and atoms relaxed, at 0 K", "program": "dft", "known_error": "In our tests of r²SCAN on nine mostly stiff crystals without moments, the gap's dE/d ln V was on average 1.0 eV from the measured one and its dE/dP 7 meV per GPa, though a soft crystal's error per GPa can be many times that."}, "notes": ["Its molecules, chains or layers are only weakly bound to one another, so the modulus, and any slope per GPa, is rough.", "The remaining notes are on the crystal's structure and ground state.", "r²SCAN binds monovalent Cu in halides too weakly against divalent Cu and the metal, by 0.3 to 0.5 eV for each Cu atom in our tests against measurement. So it makes the real CuCl, CuBr and CuI unstable, and halides with less Cu too stable.", "r²SCAN+rVV10 puts Cu's and Ag's filled d levels too high, so such a compound's gap is typically 0.6 to 1.1 eV too narrow, and can close."], "caution": "Some of these results are doubtful; see the notes after them.", "structure": {"cell": {"a": 15.306, "b": 6.165, "c": 10.927, "beta": 97.45}, "sites": [["N", "4i", 0.1091, 0, 0.5449], ["N", "4i", 0.2101, 0, 0.775], ["H", "4i", 0.0015, 0, 0.6405], ["H", "4i", 0.0926, 0, 0.8491], ["H", "4i", 0.1973, 0, 0.3585], ["H", "4i", 0.2167, 0, 0.9664], ["H", "4i", 0.3612, 0, 0.3711], ["H", "4i", 0.386, 0, 0.7662], ["H", "4i", 0.4531, 0, 0.5765], ["H", "8j", 0.1965, 0.3558, 0.0934], ["Cu", "4g", 0, 0.288, 0], ["C", "4i", 0.0729, 0, 0.6476], ["C", "4i", 0.1228, 0, 0.7649], ["C", "4i", 0.1984, 0, 0.5546], ["C", "4i", 0.2394, 0, 0.4465], ["C", "4i", 0.2523, 0, 0.671], ["C", "4i", 0.2618, 0, 0.8973], ["C", "4i", 0.3297, 0, 0.4547], ["C", "4i", 0.3443, 0, 0.6783], ["C", "4i", 0.3818, 0, 0.5704], ["Br", "4i", 0.0921, 0, 0.121], ["Br", "4i", 0.4252, 0, 0.1441]], "relaxed_in": "r²SCAN+rVV10", "starting_structure": "a measured one from the Crystallography Open Database"}, "values": {"gap_slope_with_pressure_meV_per_GPa": 17.8, "gap_slope_with_log_volume_eV": -0.28, "least_direct_gap_slope_with_log_volume_eV": -0.73, "hydrostatic_bulk_modulus_GPa": 16.0}, "ground_state": {"method": "r²SCAN+rVV10", "program": "dft", "energy_above_hull_meV_per_atom": 247, "band_gap_eV": 0.34, "magnetic_order": "none"}, "notes_on_the_results": {"notes": ["With 1% less and more volume (steps of 0.01 in ln V), and the shape and atoms relaxed, the pressure changes by +0.16 and −0.15 GPa, which is a bulk modulus of 16.0 GPa. Each 1% of volume changes a by 0.44%, b by 0.37% and c by 0.20%, and the angles too.", "The r²SCAN+rVV10 gap changes by +3 meV when squeezed and by −3 meV when stretched, so dE/d ln V is −0.28 eV and dE/dP is 17.8 meV per GPa.", "The least direct gap changes by +7 meV when squeezed and by −8 meV when stretched, so its dE/d ln V is −0.73 eV and its dE/dP is 45.9 meV per GPa.", "A slope of under 1 eV in the volume is within the method's error, so even its sign is unsure."]}, "run_times": {"this_property": ["r²SCAN+rVV10 relaxation in a fixed cell, 9 runs (46 atoms, 72 k-points): from 18 s (1 step) to 47 s (8 steps) on 16 vCPUs (AMD EPYC), summing to 4.5 min.", "r²SCAN+rVV10 single point with band energies, 3 runs (46 atoms, 50 k-points, bands at 35 k-points): 13 to 16 s each on 16 vCPUs (AMD EPYC), summing to 44 s.", "Together these used 85 vCPU-minutes."]}}